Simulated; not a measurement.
{"fragment": "SiH2Cl", "formula": "SiH2Cl", "covered_by": "Cl*, 10 in the cell, or 8.0 a nm²", "face": "tetragonal WSi₂(112)", "about": "Part of a network of reactions for the thermal atomic layer deposition of WSi2 on itself. The slab was cut from the crystal at rev-vdW-DF2's lattice (a = 3.226, c = 7.858 Å), and is 8.4 Å thick, with its lowest 57% of atoms held and Si outermost. In rev-vdW-DF2 it had the lowest surface energy of 19 endings of 9 low-index faces that aren't polar, each in its smallest cell, at chemical potentials midway between those of the film's equilibria with its two neighbouring solids. In rev-vdW-DF2's tests of this slab with Cl, CO and an adatom, a finer k-mesh than the energies' moved an energy of adsorption by up to 0.005 eV (0.3%), a wider cell (where the site was the same) by 0.04 eV (2.4%), and more held layers by 0.09 eV (5.5%), where the percentages are of those energies' mean size. Its outer atoms shift off their symmetric places, in patterns that lie within 0.02 eV a cell of one another. The film is taken to be this form of the crystal, though it may grow in another, or be amorphous.", "method": "Plane-wave PAW DFT in our DFT code. rev-vdW-DF2 made the structures and vibrations, from starts that learned potentials proposed, and r²SCAN+rVV10, optB88-vdW and RPBE are single points on those structures. optB88-vdW is close kin to rev-vdW-DF2, so their agreement shows little. RPBE has no dispersion, so it binds large fragments too weakly, to the slab and to each other. A star marks what is adsorbed. Energies are electronic, with no zero-point energy unless they say so. PET-MAD ran with D3 dispersion. The slab is W24Si60, with its lowest 48 atoms held, in a cell of 1.24 nm² by 25 Å, with a dipole correction. Its k-mesh is 2×2 shifted for structures and 3×3 for energies, which are extrapolated from a Gaussian smearing of 0.2 eV. Each energy had a search for lower electronic states. rev-vdW-DF2's also tested for a magnet, and the other methods have spin only where it found one. In a bond or a structure the slab's atoms are marked (s) and the layer's (l), and z is from the slab's highest atom under the layer alone. Atoms count as bonded within 1.22 times the sum of their covalent radii plus 0.1 Å, and hollows of different stacking aren't told apart. Wavenumbers are with the slab held still, so by the reduced mass the stretch of a bond to one of its atoms is too low, by up to about half where that atom is much the lighter. The layer is held still too, so the stretch of a heavy atom's bond to one of its light atoms can be several times too low. The layer's copies are spectators, and whatever the equation names is added to them. Every structure has that same count, which stay whole on the slab but are arranged anew, and its energy is taken against the layer alone, as its own search arranged it, which needn't be the lowest way. What is added can squeeze the spectators into the rest of a small cell, which can cost more than on a wide face at this coverage. Only a metal atom that is added, bare or in a complex, may bond to spectators, and not if one of its ligands is their like. Any other bond to one counts as another species, and so as another step. Whether such a layer would form, or last at a process's temperature, isn't tested here.", "the_layer_alone_in_rev-vdW-DF2": {"copies_by_their_bonds": {"Cl to 1 Si": 9, "Cl to 1 Si and 1 W": 1}, "it_rebuilds_the_face": "It moves atoms of the slab by up to about 1.8 Å."}, "known_errors": ["Against 9 binding energies of H, O and small molecules on Ru, Rh and Ir, derived from measurements, the mean absolute error was 0.33 eV (29% of the mean size) in rev-vdW-DF2, 0.49 (43%) in r²SCAN+rVV10, 0.33 (29%) in optB88-vdW and 0.29 (25%) in RPBE. In rev-vdW-DF2, all of them were too strong. RPBE's error is mostly that of NH₃ and two alkanes, which it binds too weakly or not at all. In rev-vdW-DF2, 7 differences between them of over 0.2 eV (0.61 on average) were 25% off, and 100% had the right sign. So rev-vdW-DF2 missed our pass mark (0.2 eV and 25%, with differences under 50% off and 85% right in sign). Trends between faces are barely tested. No measured case had a halogen, a precursor or a large ligand, or was on Mo or a compound.", "That check is of clean faces. Among spectators only two values were checked, water's binding among O on Ru and CO's barrier to burning among O on Rh (with 0.44 of a layer, against the measured 0.5), and the mean absolute error was 0.18 eV (20% of the mean size) in rev-vdW-DF2, 0.33 (37%) in r²SCAN+rVV10, 0.18 (21%) in optB88-vdW and 0.27 (30%) in RPBE. These are too few for a pass.", "A lower arrangement may exist. A fragment that is no step's reactant has seldom had such a start.", "Of 161 random states and tops on covered faces, a search twice as long from another seed found one lower by over 0.1 eV for 29 (18%), by 1.12 eV at most, and only a higher one for 25. It found one for 1 of the 2 that had none.", "In 14 random cases with no spin in the narrower cells, VASP's r²SCAN+rVV10 gave the saddles' heights over their two ends within 0.008 eV of this program's on average (1.0% of their mean size), and 0.04 eV at worst."], "search": "The learned potential PET-MAD relaxed 124 starts, and then 64 changes to the lowest. Some were set aside, as it bonded to a spectator (20 starts); a spectator rose out of contact with the slab (12 starts); one of the slab's atoms left its site (2 starts); it broke up (2 starts). Another learned potential relaxed the lowest again. DFT relaxed 4 of the proposed structures.", "reaction": "SiH4(g) + HCl(g) → SiH2Cl* + 1.5 H2(g)", "its_energy_eV": {"covered": {"rev-vdW-DF2": -1.04, "r²SCAN+rVV10": -1.16, "optB88-vdW": -1.07, "RPBE": 0.09, "range": "1.25 eV, 149% of their mean size (0.12 eV without RPBE)", "signs": "differ, but only by RPBE's"}, "clean": {"rev-vdW-DF2": -1.7, "r²SCAN+rVV10": -1.8, "optB88-vdW": -1.76, "RPBE": -1.2}}, "rise_from_the_clean_face_eV": {"rev-vdW-DF2": 0.66, "r²SCAN+rVV10": 0.64, "optB88-vdW": 0.69, "RPBE": 1.29, "range": "0.65 eV, 79% of their mean size (0.05 eV without RPBE)", "signs": "agree"}, "in_rev-vdW-DF2": {"bonded": "Si to 1 Si", "bonded_on_the_clean_face": "Si to 1 Si", "bonds_to_the_slab_Å": {"Si1–Si(s)": [2.37]}, "own_bonds_Å": {"Si1–H2": 1.49, "Si1–H3": 1.49, "Si1–Cl4": 2.06}, "bader_charge_e": 0.17, "bader_charges_e": {"Si1": 2.15, "H2": -0.63, "H3": -0.62, "Cl4": -0.73}, "work_function_eV": {"the_layer_alone": 5.82, "with_it": 5.59}, "wavenumbers_cm-1": "37 50 115 122 283 471 525 667 769 889 2151 2180", "to_the_nearest_spectators_Å": ["H3–Cl(l) 3.10", "Si1–Cl(l) 3.43", "Cl4–Cl(l) 3.52"], "structure_Å": "Si1 0.00 0.00 1.84; H2 0.31 1.43 2.14; H3 -1.47 -0.23 1.78; Cl4 0.83 -1.14 3.35; Si(s) 0.92 -0.48 -0.28; Cl(l) -3.85 0.53 -0.05; Cl(l) 2.71 0.88 -0.07; Cl(l) 2.78 -2.26 0.65"}, "notes_on_the_results": {"doubts": ["SiH2Cl*, with the layer, moves an atom of the slab by about 1.88 Å, so it doesn't simply lie on the face as that was cut."]}, "run_times": ["a search for a fragment's layers with the learned potential PET-MAD (102 atoms): 2,910 s on 16 vCPUs (AMD EPYC).", "anneals by molecular dynamics, and relaxations with a learned potential, and not DFT (94 atoms): 142 s on one shared H100.", "relaxations with a learned potential, and not DFT, 2 runs (94 to 98 atoms): 1 to 2 s each on one shared H100.", "rev-vdW-DF2 relaxation of a slab in our DFT code, 9 runs (94 to 98 atoms): 65 to 247 s each on 16 vCPUs (AMD EPYC, Intel Xeon).", "rev-vdW-DF2 single point on a slab in our DFT code, with a search for lower electronic states, 3 runs (94 to 98 atoms): 21 to 289 s each on 16 vCPUs (AMD EPYC, Intel Xeon).", "a search for a fragment's poses with the learned potential PET-MAD (88 atoms): 281 s on 16 vCPUs (AMD EPYC).", "a search for a fragment's poses among spectators with the learned potential PET-MAD (98 atoms): 674 s on 16 vCPUs (AMD EPYC).", "r²SCAN+rVV10 single point on a slab in our DFT code, with a search for lower electronic states, 2 runs (94 to 98 atoms): 152 to 181 s each on 16 vCPUs (AMD EPYC, Intel Xeon).", "optB88-vdW single point on a slab in our DFT code, with a search for lower electronic states, 2 runs (94 to 98 atoms): 48 to 54 s each on 16 vCPUs (AMD EPYC).", "RPBE single point on a slab in our DFT code, with a search for lower electronic states, 2 runs (94 to 98 atoms): 36 to 53 s each on 16 vCPUs (AMD EPYC).", "rev-vdW-DF2 force constants of an adsorbate by finite differences in our DFT code (98 atoms): 266 s on 16 vCPUs (AMD EPYC)."]}